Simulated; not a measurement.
{"formula": "LaAu", "space_group": "Pnma", "property": "relaxed structure and ground state", "method": {"name": "optB86b-vdW", "program": "VASP 6.6.1", "in_general": "The crystal is relaxed with density functional theory in VASP, a plane-wave PAW code, using optB86b-vdW, a nonlocal van der Waals functional, with spin. DFT starts from a learned potential's guess (PET-MAD or PET-OMat) where that lies near the starting structure, and from the starting structure too where the guess goes far. A few collinear magnetic orders are tried wherever a moment survives, and the relaxation keeps the starting symmetry unless such an order lowers it. All this is at 0 K, for perfectly ordered crystals, without zero-point energy, spin–orbit coupling or a Hubbard U. VASP gives the energies, forces and stresses, and our own optimiser moves the atoms and the cell, with the stress corrected for the finite cutoff."}, "values": {"volume_Å3_per_atom": 27.04, "density_g_per_cm3": 10.31, "formation_energy_eV_per_atom": -0.835, "band_gap_eV": 0.0, "magnetic_order": "none"}, "structure": {"cell": {"a": 7.531, "b": 4.854, "c": 5.918}, "sites": [["La", "4c", 0.1859, 0.25, 0.1442], ["Au", "4c", 0.0414, 0.25, 0.6517]], "relaxed_in": "optB86b-vdW", "starting_structure": "a calculated one from the Materials Project", "before_relaxation": {"space_group": "Pnma", "cell": {"a": 7.651, "b": 4.894, "c": 5.885}, "sites": [["La", "4c", 0.1878, 0.25, 0.147], ["Au", "4c", 0.0399, 0.25, 0.6513]]}}, "notes_on_the_results": {"notes": ["Relaxed LaAu: space group Pnma, 8 atoms in the primitive cell, 27.04 Å³ per atom, 10.31 g/cm³", "Neighbours: La has 7 Au at 3.11 to 3.21 Å and 8 La (4 at 3.95, 2 at 3.97 and 2 at 4.08 Å). Au has 2 Au at 3.08 Å and 7 La at 3.11 to 3.21 Å.", "Formation energy: −0.835 eV per atom, from double hcp La (space group P6_3/mmc) and fcc Au (space group Fm-3m).", "Magnetism: no moments. No lower state came from starting with parallel spins.", "Band gap (optB86b-vdW): none, so it is a metal. The density of states at the Fermi level, averaged over about 0.1 eV, is 0.81 per eV per atom."]}, "run_times": {"this_calculation": ["VASP, optB86b-vdW single point, 4 runs (8 atoms): from 76 s (24 k-points, spin-polarised, light settings) to 3.5 min (120 k-points, spin-polarised, light settings) on 16 vCPUs, summing to 9.7 min.", "The learned potential PET-OMat, finite-difference Hessian to precondition DFT's relaxation (8 atoms): 8 s on 4 vCPUs (Intel Xeon).", "VASP, optB86b-vdW relaxation (8 atoms, 90 k-points, 4 steps): 5.2 min on 16 vCPUs (Intel Xeon).", "VASP, optB86b-vdW single point with band energies (8 atoms, 200 k-points, bands at 116 k-points): 8.3 min on 16 vCPUs (Intel Xeon).", "Together these used 6.2 vCPU-hours."]}}